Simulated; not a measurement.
{"formula": "KBaSbS4", "space_group": "P2_1/m", "property": "refractive index and optical absorption", "method": {"name": "r²SCAN+rVV10 by independent particles, moved to HSE06's gap, without excitons, local fields, phonons or spin–orbit coupling", "program": "dft", "known_error": "In our tests on 54 crystals with direct gaps over 1.2 eV, it missed the refractive index measured below the gap by 3% on average, while Abbe numbers were about a quarter too high, and absorption near the edge was often only half the measured."}, "notes": ["If p, d or f levels of Sb form a band edge, spin–orbit coupling mixes them, which can brighten a weak or forbidden transition, though not one that parity forbids, and can shrink the spread between polarisations.", "The onsets share the error of HSE06's gap. In our tests on 150 semiconductors to which it gave 1 to 4 eV, HSE06 missed the measured gap by 0.3 eV on average, and was up to about 1 eV too narrow in ionic ones.", "The remaining notes are on the crystal's structure and ground state.", "The gap in r²SCAN+rVV10 is typically 20 to 30% too narrow, by our tests."], "values": {"refractive_index_at_long_wavelengths": 2.11, "electronic_permittivity": 4.44, "refractive_index_at_589_nm": 2.2, "refractive_index_at_589_nm_by_polarisation": {"at 40° from c": 2.17, "at 23° from a": 2.22, "along b": 2.22}, "birefringence_at_long_wavelengths": 0.038, "birefringence_at_589_nm": 0.047, "abbe_number": 14, "onset_of_direct_absorption_at_1_per_μm_eV": 3.01, "onset_above_band_gap_eV": 0.07, "onset_of_direct_absorption_at_10_per_μm_eV": 3.52, "direct_absorption_at_589_nm_per_μm": 0, "efficiency_of_an_ideal_solar_cell_0.5_μm_thick_by_direct_absorption_percent": 4.4}, "structure": {"cell": {"a": 7.203, "b": 6.957, "c": 8.762, "beta": 107.33}, "sites": [["K", "2e", 0.2245, 0.25, 0.4327], ["Ba", "2e", 0.2685, 0.25, 0.9442], ["Sb", "2e", 0.7105, 0.25, 0.7922], ["S", "2e", 0.8856, 0.25, 0.0661], ["S", "2e", 0.9117, 0.25, 0.6291], ["S", "4f", 0.5008, 0.012, 0.2555]], "relaxed_in": "r²SCAN+rVV10", "starting_structure": "a calculated one from the Alexandria database"}, "ground_state": {"method": "r²SCAN+rVV10", "program": "dft", "energy_above_hull_meV_per_atom": 19, "magnetic_order": "none"}, "notes_on_the_results": {"notes": ["Every transition is moved up by 0.70 eV, which makes the least direct gap 2.94 eV, as in HSE06. That is also its band gap.", "The transition across r²SCAN+rVV10's least direct gap, at Γ, is weak: its Kane energy 2|p|²/m is 0.90 eV, as a mean over polarisations. The first transition at that point whose mean Kane energy is 1 eV or more lies 0.47 eV higher.", "Some polarisation reaches 1 per μm at 2.95 eV, and at 3.46 eV all of them do, a spread of 0.51 eV. The first polarisation lies along b and the last at 21° from a, 90° apart.", "Up to 10 eV, the mean ε₂, smoothed by 0.1 eV, has peaks of 2.2 at 4.4 eV, 8.8 at 7.1 eV and 6.5 at 8.4 eV.", "Sunlight (AM1.5G) offers 2.2 mA/cm² above the band gap of 2.94 eV, of which a film 500 nm thick on a mirror, with no reflection at its front, absorbs 1.8. With only the radiative loss of a perfect absorber with that gap, a film's efficiency would be 4.4%."]}, "run_times": {"this_property": ["HSE06 single point with band energies (14 atoms, 24 k-points, bands at 2 k-points): 30 s on 16 vCPUs (Intel Xeon).", "r²SCAN+rVV10 single point with independent-particle optics (14 atoms, 40 k-points, 142 bands, k·p interpolation between the k-points): 2.0 min on 4 vCPUs (Intel Xeon).", "r²SCAN+rVV10 single point with independent-particle optics (14 atoms, 40 k-points, 1 k-point for the optics, 37 empty bands): 57 s on 4 vCPUs (Intel Xeon).", "Together these used 20 vCPU-minutes."]}}